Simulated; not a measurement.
{"material": "amorphous SiO₂/largely crystalline HfO₂ with an oxide layer of 75% Be and 25% Tb", "family": "dipole layers between amorphous silica and largely crystalline hafnia", "design": {"dopant": "Be", "codopant": "Tb", "share": 25}, "added_cations_1e14_per_cm2": {"Be": 5.44, "Tb": 1.81}, "method": "Learned potentials made this structure. NEP89 quenched the two films, and PET-MAD relaxed them, and then, with every mass set to 25 u, melted the middle of the stack at 5000 K, held it at 3200 K for 4.5 ps, cooled it to 1400 K in 9 ps and then to 100 K, and relaxed it. r²SCAN in our DFT code at 500 eV (PAW, Γ point, dipole correction) then relaxed it for up to 12 steps, towards 0.12 eV/Å. Atoms tagged 0 stayed where the potentials put them, and those tagged 2 moved as one body. The undoped stacks' and crystalline oxides' values were calculated beforehand in our DFT code, with the same PAW files. A threshold shift is the vacuum step of a blank, which is the same stack with a layer of HfO₂, less this stack's. The learned potential is poor for open 4f shells, so it melted Y in place of Tb, and only the DFT relaxation tells the two apart. There Tb is trivalent, with its 4f electrons held in the core, so their levels are left out of the gap.", "check_against_measurements": "This method missed its check: for six elements, differences between mean shifts were 0.32 V off, where 0.25 was allowed and predicting no change gives 0.44. That supports a large change's direction, and not its size. The other quantities are unchecked. No measured shift was compared for Be. No measured shift was compared for Tb.", "limits": "There is no silicon channel, gate metal or fixed charge, and the layer was put at the interface by hand. The potentials have no explicit long-range electrostatics. PET-MAD's energies favour large dipoles more than r²SCAN's do, so it probably exaggerates differences between layers. The slab's free faces can set its gap. The melt's height is fixed by an assumed volume for each oxide, which the added thickness mostly repeats.", "note": "This is one small glass. Its step scatters from glass to glass by 0.6 to 1.2 V, depending on the layer, so only the mean of many is a prediction. A state's shares are as our DFT code divides it among the atoms, and another division would give other shares.", "caution": "Some of these results are doubtful; see the notes after them.", "zero_of_the_shifts": "The blank only adds HfO₂ to HfO₂, which should shift nothing, yet its vacuum step lies 0.26 ± 0.05 V from that of the stack with no layer, for an unknown cause. So the zero of these shifts is unsure by about that much, and those from the blank were mostly more negative than the measured ones. This layer's mean shift is negative from the blank and positive from the stack with no layer, so the calculation doesn't show which way it moves a threshold.", "threshold_shift_of_all_cells_V": {"mean": -0.131, "standard_error": 0.073, "cells": 128, "mean_from_the_stack_with_no_layer": 0.133}, "r2SCAN": {"vacuum_step_hafnia_less_silica_eV": -1.168, "slab_gap_eV": 4.06, "highest_filled_state_shares": {"O": 0.94, "Si": 0.02, "Hf": 0.02, "Be": 0.02, "Tb": 0.0}, "lowest_empty_state_shares": {"O": 0.4, "Si": 0.0, "Hf": 0.6, "Be": 0.0, "Tb": 0.0}, "threshold_shift_V": 0.218, "largest_force_left_eV_per_angstrom": 0.104, "dopants": {"Be": {"effective_coordination_number": 2.83, "oxygen_bond_angstrom": 1.526, "share_of_its_oxygens_on_Si": 0.71, "share_of_its_oxygens_on_Hf": 0.29}, "Tb": {"effective_coordination_number": 5.06, "oxygen_bond_angstrom": 2.302, "share_of_its_oxygens_on_Si": 0.7, "share_of_its_oxygens_on_Hf": 0.5}}, "Si_O_Si_bridges": 39, "oxygens_on_one_Si": 18, "O_O_bonds": 0}, "structure_from_the_learned_potentials": {"cell_angstrom": [10.5, 10.5, 28.0], "elements": "O O O O Si O O Si O O O Si O O Si O O Si O O O O O O O O O O Si O Si O Si O O Si O Si O O O O Si O Si O O Si O O Si Si Si O O Si O O O O O Si Si O Si Si O Si Si Si O O O O O O O O O O Hf Hf Hf Hf Hf O Hf O O Hf Hf O O O O O O O O Hf O O O Hf Hf O Hf O O Hf Hf O Hf O O Hf O O O O O O Hf O O Hf Hf Hf O O Hf Hf Hf O Hf O O O O O O O O O Be Be O O Be O Be O O O O O Tb Be O Tb Be", "tags": "01000010101100001000110010110110011101110110101010101000111111100011011021212121222121112212122222112212122111122221211112211211211122221111122111111111111111111", "positions_angstrom": [[1.927, 1.31, 7.676], [0.725, 5.29, 17.064], [3.949, 4.829, 5.905], [0.362, 1.265, 5.555], [1.901, 1.433, 6.043], [4.692, 8.739, 5.421], [0.399, 0.14, 16.724], [2.369, 4.428, 6.035], [1.206, 1.894, 12.059], [0.579, 6.617, 7.479], [10.29, 9.566, 11.861], [4.007, 3.877, 14.517], [9.398, 4.539, 7.256], [5.057, 4.369, 8.106], [8.849, 8.543, 6.101], [2.846, 0.21, 5.529], [2.21, 8.524, 10.786], [0.757, 1.27, 8.793], [10.086, 7.746, 5.38], [2.122, 8.178, 5.9], [7.58, 9.934, 12.526], [7.678, 7.461, 9.868], [7.41, 8.107, 5.468], [7.438, 3.297, 8.481], [5.655, 2.696, 10.146], [5.612, 6.641, 6.715], [4.787, 8.096, 9.806], [0.643, 5.968, 12.458], [5.364, 5.053, 6.675], [9.93, 3.772, 11.772], [4.915, 1.324, 10.452], [6.166, 9.104, 7.539], [8.04, 3.655, 7.004], [3.339, 1.793, 10.445], [0.147, 5.198, 9.638], [8.804, 8.398, 9.286], [9.86, 1.13, 7.988], [8.826, 10.293, 11.528], [2.745, 0.123, 13.169], [0.776, 2.521, 9.81], [2.357, 2.89, 5.482], [8.504, 9.881, 9.968], [3.766, 9.511, 13.669], [6.804, 4.389, 6.194], [2.07, 2.588, 10.913], [1.598, 4.3, 7.491], [4.177, 8.497, 12.455], [5.981, 8.136, 6.231], [7.07, 1.658, 13.814], [1.528, 5.65, 5.28], [6.356, 0.409, 13.124], [9.491, 1.085, 6.401], [6.142, 3.926, 9.258], [8.904, 10.156, 5.949], [3.611, 9.394, 7.727], [0.962, 7.053, 5.962], [2.054, 4.205, 11.125], [10.327, 8.069, 9.77], [9.418, 7.421, 15.299], [0.977, 10.482, 9.713], [6.356, 5.198, 10.175], [0.227, 1.55, 15.859], [3.652, 7.837, 11.076], [8.875, 8.168, 7.675], [4.966, 9.235, 8.618], [0.256, 5.11, 7.994], [3.602, 6.277, 11.156], [0.452, 4.942, 11.246], [3.306, 9.262, 6.128], [0.74, 9.125, 10.577], [5.141, 0.175, 9.35], [8.444, 2.309, 6.181], [2.576, 6.55, 22.658], [4.458, 8.609, 17.229], [2.572, 1.3, 22.66], [0.427, 1.347, 14.293], [6.074, 8.99, 22.716], [9.761, 2.666, 18.615], [4.321, 1.34, 20.706], [5.371, 0.745, 16.757], [9.574, 5.178, 21.186], [4.324, 2.593, 22.29], [0.825, 7.842, 22.288], [9.409, 4.034, 17.078], [7.823, 7.842, 22.288], [2.527, 0.048, 19.036], [0.815, 6.733, 18.532], [9.687, 0.2, 19.137], [7.823, 1.342, 20.705], [0.824, 2.592, 22.289], [0.899, 1.384, 18.62], [2.574, 8.99, 22.72], [9.214, 2.134, 15.97], [0.825, 4.064, 20.9], [0.82, 1.341, 20.704], [2.574, 3.741, 22.718], [9.572, 6.546, 22.658], [7.821, 6.592, 20.703], [1.044, 2.648, 16.745], [2.579, 9.226, 16.872], [6.072, 6.549, 22.658], [9.574, 3.738, 22.711], [0.911, 8.023, 16.753], [2.576, 10.428, 21.191], [9.534, 8.915, 16.769], [6.074, 1.3, 22.66], [6.074, 5.179, 21.187], [3.055, 8.808, 14.965], [9.521, 7.934, 18.483], [7.777, 6.747, 18.631], [4.129, 1.329, 18.452], [7.823, 9.315, 20.9], [6.074, 10.429, 21.19], [9.574, 8.986, 22.711], [6.074, 3.74, 22.715], [8.103, 1.419, 18.573], [4.322, 6.59, 20.701], [2.688, 4.582, 15.316], [4.228, 5.677, 17.244], [4.505, 3.139, 17.612], [6.198, 8.073, 18.942], [4.324, 4.063, 20.901], [4.323, 7.841, 22.288], [7.446, 3.14, 17.643], [7.512, 7.995, 16.732], [7.824, 2.593, 22.289], [6.246, 9.553, 17.43], [5.935, 4.427, 17.073], [4.324, 9.313, 20.901], [2.427, 5.389, 19.055], [2.63, 4.186, 17.404], [4.356, 7.049, 18.651], [9.575, 10.428, 21.188], [0.828, 9.315, 20.902], [2.574, 5.178, 21.188], [7.823, 4.065, 20.899], [8.093, 10.427, 17.166], [9.457, 5.414, 18.979], [6.107, 0.38, 19.056], [7.86, 5.566, 16.79], [3.025, 0.703, 16.707], [9.574, 1.296, 22.661], [0.823, 6.589, 20.704], [2.471, 2.643, 18.826], [1.57, 1.006, 13.273], [10.252, 2.314, 11.319], [2.512, 7.902, 18.624], [5.27, 10.124, 14.115], [4.233, 1.208, 15.764], [5.406, 0.795, 11.864], [8.149, 6.838, 15.893], [6.147, 5.465, 18.979], [5.443, 4.41, 15.173], [9.096, 1.39, 11.698], [9.648, 4.455, 15.005], [3.94, 2.301, 14.8], [8.917, 2.671, 13.738], [3.312, 5.019, 11.863], [3.876, 4.242, 12.974], [0.639, 5.941, 14.724], [6.526, 6.628, 10.037]]}, "structure_after_r2SCAN": {"cell_angstrom": [10.5, 10.5, 28.0], "elements": "O O O O Si O O Si O O O Si O O Si O O Si O O O O O O O O O O Si O Si O Si O O Si O Si O O O O Si O Si O O Si O O Si Si Si O O Si O O O O O Si Si O Si Si O Si Si Si O O O O O O O O O O Hf Hf Hf Hf Hf O Hf O O Hf Hf O O O O O O O O Hf O O O Hf Hf O Hf O O Hf Hf O Hf O O Hf O O O O O O Hf O O Hf Hf Hf O O Hf Hf Hf O Hf O O O O O O O O O Be Be O O Be O Be O O O O O Tb Be O Tb Be", "tags": "01000010101100001000110010110110011101110110101010101000111111100011011021212121222121112212122222112212122111122221211112211211211122221111122111111111111111111", "positions_angstrom": [[1.927, 1.31, 7.676], [0.929, 5.16, 16.888], [3.949, 4.829, 5.905], [0.362, 1.265, 5.555], [1.901, 1.433, 6.043], [4.692, 8.739, 5.421], [0.577, 0.009, 16.543], [2.369, 4.428, 6.035], [1.3, 1.883, 12.017], [0.579, 6.617, 7.479], [10.334, 9.535, 11.845], [4.194, 3.744, 14.3], [9.398, 4.539, 7.256], [5.057, 4.369, 8.106], [8.849, 8.543, 6.101], [2.846, 0.21, 5.529], [2.249, 8.5, 10.754], [0.757, 1.27, 8.793], [10.086, 7.746, 5.38], [2.122, 8.178, 5.9], [7.628, 9.926, 12.495], [7.715, 7.452, 9.888], [7.41, 8.107, 5.468], [7.438, 3.297, 8.481], [5.684, 2.692, 10.146], [5.612, 6.641, 6.715], [4.808, 8.072, 9.761], [0.742, 6.0, 12.362], [5.364, 5.053, 6.675], [10.016, 3.757, 11.766], [4.948, 1.318, 10.43], [6.166, 9.104, 7.539], [8.04, 3.655, 7.004], [3.375, 1.775, 10.359], [0.144, 5.187, 9.624], [8.834, 8.384, 9.282], [9.86, 1.13, 7.988], [8.879, 10.278, 11.503], [2.784, -0.016, 13.045], [0.798, 2.521, 9.798], [2.357, 2.89, 5.482], [8.545, 9.87, 9.95], [3.823, 9.406, 13.574], [6.804, 4.389, 6.194], [2.129, 2.58, 10.859], [1.598, 4.3, 7.491], [4.276, 8.398, 12.375], [5.981, 8.136, 6.231], [7.094, 1.627, 13.786], [1.528, 5.65, 5.28], [6.388, 0.389, 13.084], [9.491, 1.085, 6.401], [6.148, 3.924, 9.254], [8.904, 10.156, 5.949], [3.611, 9.394, 7.727], [0.962, 7.053, 5.962], [2.102, 4.195, 11.055], [10.362, 8.051, 9.746], [9.558, 7.307, 15.098], [0.994, 10.476, 9.705], [6.38, 5.184, 10.184], [0.352, 1.42, 15.696], [3.684, 7.786, 11.006], [8.875, 8.168, 7.675], [4.966, 9.235, 8.618], [0.256, 5.11, 7.994], [3.635, 6.228, 11.044], [0.507, 4.932, 11.208], [3.306, 9.262, 6.128], [0.778, 9.104, 10.553], [5.175, 0.166, 9.338], [8.444, 2.309, 6.181], [2.755, 6.413, 22.43], [4.603, 8.505, 17.042], [2.751, 1.163, 22.433], [0.46, 1.177, 14.135], [6.252, 8.853, 22.489], [9.947, 2.542, 18.438], [4.5, 1.203, 20.479], [5.58, 0.656, 16.554], [9.753, 5.042, 20.959], [4.503, 2.456, 22.063], [1.004, 7.705, 22.061], [9.584, 3.945, 16.94], [8.002, 7.706, 22.061], [2.702, -0.083, 18.796], [0.987, 6.613, 18.329], [9.865, 0.064, 18.906], [8.002, 1.206, 20.478], [1.003, 2.455, 22.062], [1.072, 1.272, 18.414], [2.753, 8.853, 22.493], [9.344, 2.009, 15.868], [1.004, 3.927, 20.673], [0.999, 1.204, 20.477], [2.753, 3.604, 22.491], [9.752, 6.41, 22.431], [8.0, 6.455, 20.476], [1.214, 2.52, 16.527], [2.715, 9.124, 16.752], [6.251, 6.412, 22.431], [9.753, 3.601, 22.484], [1.065, 7.875, 16.558], [2.755, 10.292, 20.964], [9.685, 8.788, 16.562], [6.252, 1.163, 22.433], [6.253, 5.042, 20.96], [3.129, 8.648, 14.832], [9.671, 7.793, 18.269], [7.924, 6.637, 18.417], [4.321, 1.215, 18.217], [8.002, 9.178, 20.673], [6.253, 10.292, 20.963], [9.753, 8.85, 22.484], [6.253, 3.604, 22.488], [8.28, 1.294, 18.339], [4.501, 6.453, 20.474], [2.889, 4.448, 15.111], [4.415, 5.568, 17.011], [4.686, 3.026, 17.392], [6.366, 7.955, 18.731], [4.502, 3.926, 20.674], [4.502, 7.704, 22.061], [7.614, 3.044, 17.492], [7.649, 7.876, 16.505], [8.003, 2.456, 22.062], [6.401, 9.434, 17.204], [6.111, 4.31, 16.855], [4.503, 9.176, 20.674], [2.639, 5.278, 18.834], [2.816, 4.057, 17.187], [4.521, 6.919, 18.434], [9.754, 10.291, 20.961], [1.007, 9.178, 20.674], [2.753, 5.041, 20.961], [8.002, 3.928, 20.672], [8.26, 10.284, 16.948], [9.627, 5.28, 18.757], [6.286, 0.246, 18.84], [8.012, 5.458, 16.582], [3.233, 0.578, 16.483], [9.753, 1.159, 22.434], [1.002, 6.452, 20.476], [2.655, 2.52, 18.608], [1.62, 0.882, 13.143], [10.334, 2.305, 11.299], [2.671, 7.785, 18.449], [5.305, 10.06, 14.052], [4.446, 1.062, 15.523], [5.428, 0.771, 11.836], [8.287, 6.724, 15.68], [6.306, 5.345, 18.763], [5.629, 4.275, 14.951], [9.172, 1.372, 11.644], [9.827, 4.362, 14.893], [4.127, 2.168, 14.569], [8.965, 2.633, 13.675], [3.409, 4.945, 11.722], [4.055, 4.116, 12.752], [0.814, 5.919, 14.613], [6.571, 6.611, 10.058]]}, "notes_on_the_results": {"known_limit": "Where our DFT code holds a lanthanide's 4f shell in the core, it uses pslibrary's PAW files with an added f projector. That projector was set by agreement with VASP, so a repeat in VASP isn't wholly independent. "}, "run_times": ["melt and quench of 2 cells with the learned potential PET-MAD, 64 runs (161 atoms): 2,638 to 6,477 s each on 4 vCPUs (AMD EPYC, Intel Xeon).", "r²SCAN relaxation in our DFT code, 128 runs (161 atoms): 132 to 972 s each on 16 vCPUs (AMD EPYC, Intel Xeon).", "HSE06 single point in our DFT code, 4 runs (161 atoms): 801 to 875 s each on 16 vCPUs (AMD EPYC, Intel Xeon)."]}